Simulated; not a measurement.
{"formula": "AgAsOSe", "space_group": "P2_1", "property": "electric field gradients and quadrupole couplings", "method": {"name": "r²SCAN", "program": "dft", "known_error": "In our tests on 74 crystals, 83 quadrupole couplings of various elements lay typically 10% from the measured ones, and within 25% four times in five, though small ones can be far off."}, "notes": ["The gradients are for atoms at rest. Vzz is the tensor's principal value of largest size. A coupling is the size of eQVzz/h, for the isotope's tabulated quadrupole moment Q (Stone, IAEA, INDC(NDS)-0833, 2021). A site's number counts its element's sites in the structure's order.", "The remaining notes are on the crystal's structure and ground state.", "r²SCAN puts Cu's and Ag's filled d levels too high, so such a compound's gap is typically 0.6 to 1.1 eV too narrow, and can close."], "caution": "Some of these results are doubtful; see the notes after them.", "structure": {"cell": {"a": 7.01, "b": 4.649, "c": 10.402, "beta": 85.66}, "sites": [["Ag", "2a", 0.0562, 0, 0.1519], ["Ag", "2a", 0.3672, 0.7095, 0.9792], ["As", "2a", 0.1462, 0.3317, 0.4536], ["As", "2a", 0.3756, 0.0815, 0.6857], ["O", "2a", 0.0808, 0.9606, 0.4734], ["O", "2a", 0.2772, 0.3701, 0.5947], ["Se", "2a", 0.1096, 0.9991, 0.8473], ["Se", "2a", 0.4339, 0.9205, 0.1997]], "relaxed_in": "r²SCAN", "starting_structure": "a calculated one from the Open Quantum Materials Database"}, "values": {"sites": {"Ag1": {"Vzz_1e21_V_per_m2": 9.28, "asymmetry": 0.88}, "Ag2": {"Vzz_1e21_V_per_m2": 13.1, "asymmetry": 0.51}, "As1": {"Vzz_1e21_V_per_m2": -26.7, "asymmetry": 0.17, "Vzz_axis": "at 58° to its shortest bond (to O)", "isotope": "75As", "quadrupole_coupling_size_MHz": 201, "highest_NQR_line_MHz": 101}, "As2": {"Vzz_1e21_V_per_m2": -18.2, "asymmetry": 0.5, "Vzz_axis": "at 64° to its shortest bond (to O)", "isotope": "75As", "quadrupole_coupling_size_MHz": 137, "highest_NQR_line_MHz": 71.1}, "O1": {"Vzz_1e21_V_per_m2": 12.0, "asymmetry": 0.62, "isotope": "17O", "quadrupole_coupling_size_MHz": 7.4, "highest_NQR_line_MHz": 2.09}, "O2": {"Vzz_1e21_V_per_m2": 12.7, "asymmetry": 0.53, "isotope": "17O", "quadrupole_coupling_size_MHz": 7.84, "highest_NQR_line_MHz": 2.24}, "Se1": {"Vzz_1e21_V_per_m2": 25.9, "asymmetry": 0.41}, "Se2": {"Vzz_1e21_V_per_m2": 30.0, "asymmetry": 0.11}}}, "ground_state": {"method": "r²SCAN", "program": "dft", "energy_above_hull_meV_per_atom": 60, "magnetic_order": "none"}, "notes_on_the_results": {"notes": ["By Löwdin's projections, As1's p orbital along the axis of Vzz holds 0.97 electrons, and the two across it 0.57 each on average; As2's p orbital along the axis of Vzz holds 1.05 electrons, and the two across it 0.74 each on average. These counts move charge from anions to cations, so they compare only between sites with like neighbours, and to about 0.03 electron. In our tests such counts followed large changes of a gradient, but not always those of about 10%.", "Where the asymmetry is near 1, Vzz's sign and axis say little.", "The remaining notes are on the crystal's structure and ground state.", "The crystal's relaxation moved far from the starting structure."]}, "run_times": {"this_property": ["r²SCAN single point with electric field gradients (16 atoms, 120 k-points): 16 s on 16 vCPUs (AMD EPYC).", "r²SCAN single point (16 atoms, 120 k-points): 34 s on 16 vCPUs (AMD EPYC).", "Together these used 13 vCPU-minutes."]}}